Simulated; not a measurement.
{"formula": "Rb3MgNi2F9", "space_group": "P-3m1", "property": "magnetic ground state among collinear orders", "method": {"name": "r²SCAN+U (U = 2.4 eV on Ni)", "program": "dft", "known_error": "On oxides and halides with a U in our tests, it told rightly whether a magnet has a net moment or is an antiferromagnet in 158 of 184, missed measured ordered moments by 0.3 μB on average, and gave an order to 10 of 11 that really have none. Its competing phases and elements may have used any of our builds. Put on one zero, their energies agreed within 0.13 meV per atom in nine of ten, but about one magnetic run in fifty ended in another state."}, "notes": ["The moments are spins alone, and a site's is that within a sphere whose radius is about 0.4 of its atom's shortest bond.", "In our tests on five chlorides and bromides, the gap in r²SCAN with a U was up to 1.5 eV too narrow. We have tested no fluoride, whose gap may be several eV too narrow."], "caution": "Some of these results are doubtful; see the notes after them.", "values": {"magnetic_order": "antiferromagnetic", "kind_of_order_is_decided_in_this_method": true, "net_moment_μB_per_formula_unit": 0.0, "site_moments_μB": {"Ni": [1.76, -1.76]}, "list_of_orders": [{"order": "the ground state's order (spins opposed in all of the Ni–Ni pairs at 4.09 Å, all at 5.72 Å and none at 5.76 Å)", "energy_meV_per_magnetic_atom": -31}, {"order": "spins opposed in all of the Ni–Ni pairs at 4.09 Å, none at 5.72 Å and none at 5.76 Å", "energy_meV_per_magnetic_atom": -31}, {"order": "spins opposed in 2/3 of the Ni–Ni pairs at 4.09 Å, 2/3 at 5.72 Å and 2/3 at 5.76 Å", "energy_meV_per_magnetic_atom": -21}, {"order": "spins opposed in 2/3 of the Ni–Ni pairs at 4.09 Å, 1/3 at 5.72 Å and 2/3 at 5.76 Å", "energy_meV_per_magnetic_atom": -21}, {"order": "parallel spins", "energy_meV_per_magnetic_atom": 0}]}, "structure": {"cell": {"a": 5.756, "c": 7.051}, "sites": [["Rb", "1a", 0, 0, 0], ["Rb", "2d", "1/3", "2/3", 0.3307], ["Mg", "1b", 0, 0, 0.5], ["Ni", "2d", "1/3", "2/3", 0.8305], ["F", "3e", 0.5, 0, 0], ["F", "6i", 0.1658, 0.8342, 0.665]], "relaxed_in": "r²SCAN+U (U = 2.4 eV on Ni)", "starting_structure": "a calculated one from the Alexandria database"}, "ground_state": {"method": "r²SCAN+U", "program": "dft", "energy_above_hull_meV_per_atom": 1}, "notes_on_the_results": {"notes": ["By their coarse meshes of k-points, the list's energies can be several meV off.", "Spins are opposed in all of the Ni–Ni pairs at 4.09 Å and in all at 5.72 Å. The spins form alternating (001) layers, 2.4 to 4.7 Å apart. The pairs that F bridges at over 140° are Ni–F–Ni at 4.09 Å (180°), all opposed.", "This is the lowest state found from nine collinear starts. The list's distances and energies, per Ni, are from rougher runs with fewer k-points, on the structure relaxed from parallel spins. With the full k-points, and relaxed only where that promised a gain, this state lies 31 meV per Ni below parallel spins. Relaxing this order promised next to no gain, so its structure is the one to which the parallel start relaxed. The list leaves out further states, from −10.9 up."]}}